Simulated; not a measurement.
{"fragment": "Al(CH3CH(CH2)CH3)Cp", "formula": "AlC9H14", "abbreviations": {"CH3CH(CH2)CH3": "isobutyl, C4H9", "Cp": "cyclopentadienyl, C5H5"}, "face": "η₂-CuAl(001)", "about": "Part of a network of reactions for the thermal atomic layer deposition of CuAl on itself. The slab was cut from the crystal at rev-vdW-DF2's lattice (a = 12.064, b = 4.085, c = 6.914 Å), and is 11.3 Å thick, with its lowest 70% of atoms held and Al and Cu outermost. That cell is monoclinic, with β = 124.9°. In rev-vdW-DF2 it had the lowest surface energy of 43 endings of 6 low-index faces that aren't polar, each in its smallest cell, at chemical potentials midway between those of the film's equilibria with its two neighbouring solids. In rev-vdW-DF2's tests of this slab with Cl, CO and an adatom, a finer k-mesh than the energies' moved an energy of adsorption by up to 0.02 eV (1.6%), a wider cell (where the site was the same) by 0.01 eV (1.1%), and more held layers by 0.05 eV (3.6%), where the percentages are of those energies' mean size. The film is taken to be this form of the crystal, though it may grow in another, or be amorphous.", "method": "Plane-wave PAW DFT. rev-vdW-DF2 made the structures and vibrations, from starts that learned potentials proposed, and r²SCAN+rVV10, optB88-vdW and RPBE are single points on those structures. optB88-vdW is close kin to rev-vdW-DF2, so their agreement shows little, and RPBE has no dispersion, so it binds large fragments too weakly. A star marks what is adsorbed. Each fragment is alone in its cell on a clean face, where a film that grows is crowded and rough. Energies are electronic, with no zero-point energy unless they say so. The slab is Al72Cu66, with its lowest 96 atoms held, in a cell of 1.48 nm² by 30 Å, with a dipole correction. Its k-mesh is 2×2 shifted for structures and 3×3 shifted for energies, which are extrapolated from a Gaussian smearing of 0.2 eV. Each energy had a search for lower electronic states. rev-vdW-DF2's also tested for a magnet, and the other methods have spin only where it found one. Free molecules and solids were relaxed in rev-vdW-DF2 too, in cells and meshes of their own, and each method has one cutoff for them and the slab. Atoms count as bonded within 1.22 times the sum of their covalent radii plus 0.1 Å, and hollows of different stacking aren't told apart. Wavenumbers are with the slab held still, so by the reduced mass the stretch of a bond to one of its atoms is too low, by up to about half where that atom is much the lighter.", "search": "The learned potential PET-MAD relaxed 112 starts, which were made by docking it at random sites. It then tried 96 changes to the lowest. Another learned potential relaxed 144 more starts. DFT relaxed 4 of the proposed structures.", "known_errors": ["Against 9 binding energies of H, O and small molecules on Ru, Rh and Ir, derived from measurements, the mean absolute error was 0.33 eV (29% of the mean size) in rev-vdW-DF2, 0.49 (43%) in r²SCAN+rVV10, 0.33 (29%) in optB88-vdW and 0.29 (25%) in RPBE. In rev-vdW-DF2, all of them were too strong. RPBE's error is mostly that of NH₃ and two alkanes, which it binds too weakly or not at all. In rev-vdW-DF2, 7 differences between them of over 0.2 eV (0.61 on average) were 25% off, and 100% had the right sign. So rev-vdW-DF2 missed our pass mark (0.2 eV and 25%, with differences under 50% off and 85% right in sign). Trends between faces are barely tested. No measured case had a halogen, a precursor or a large ligand, or was on Mo or a compound.", "In all 26 whole reactions that were checked against tabulated enthalpies (of metal halides, carbonyls and RuO₄), all four methods put the way from the gaseous precursor to the film too far uphill, by a mean 1.6 to 1.9 eV a molecule (47% to 57% of the mean size). Their spread doesn't show this error, and how it's shared among the steps is unknown.", "A random 75 early fragments were searched again, about three times as hard and from another seed. In rev-vdW-DF2 that found a state over 0.1 eV lower (3% of a mean formation energy) in 6 of them, by at most 0.8 eV. The larger ones among them had had about 50 to 65 starts on PET-MAD, where later ones have 112."], "first_starts_that_became_something_else_on_PET-MAD": {"Al([CH]1[CH][CH]2[CH][CH]12)(CH3CH(CH2)CH3)*": 2, "Al(Cp)* + CH3CH(CH2)CH3*": 2}, "formation_energy_eV": {"reaction": "Al(solid) + 9 CH4(g) → Al(CH3CH(CH2)CH3)(Cp)* + 11 H2(g)", "rev-vdW-DF2": 7.3, "r²SCAN+rVV10": 8.29, "optB88-vdW": 7.04, "RPBE": 9.82, "range": "2.78 eV, 34% of their mean size (1.25 eV without RPBE)", "signs": "agree"}, "in_rev-vdW-DF2": {"bonded": "Al to 1 Al and 1 Cu; C to 1 Al", "bonds_to_the_slab_Å": {"Al1–Cu(s)": [2.33], "Al1–Al(s)": [3.09], "C23–Al(s)": [2.34]}, "own_bonds_Å": {"Al1–C2": 2.0, "C2–C5": 1.53, "C5–C7": 1.53, "C5–C11": 1.53, "Al1–C17": 2.25, "C15–C17": 1.4, "Al1–C19": 2.31, "C17–C19": 1.46, "C19–C21": 1.4, "C15–C23": 1.43, "C21–C23": 1.43}, "bader_charge_e": 0.21, "bader_charges_e": {"Al1": 1.8, "C2": -0.66, "C5": 0.08, "C7": 0.02, "C11": 0.01, "C15": -0.05, "C17": -0.32, "C19": -0.27, "C21": -0.05, "C23": -0.35}, "work_function_eV": {"clean": 4.1, "with_it": 3.67}, "d_band_centre_of_the_bonded_atoms_when_clean_eV": -3.42, "largest_move_of_a_slab_atom_Å": 0.23, "wavenumbers_cm-1": "42 43 51 61 69 81 98 114 139 156 168 185 206 238 262 329 342 377 421 559 588 609 640 712 732 766 801 820 822 851 864 886 931 936 968 986 995 1035 1038 1048 1102 1134 1156 1177 1228 1266 1279 1339 1340 1346 1358 1384 1409 1423 1428 1433 1443 1447 2691 2891 2904 2921 2933 2961 2978 2983 2995 3069 3094 3108 3115 3132", "poses_and_their_eV_above_it_on_the_structures_mesh": [["Al to 1 Al and 1 Cu; C to 1 Al", 0.0], ["Al to 1 Al and 1 Cu; C to 1 Al", 0.04], ["Al to 1 Cu; C to 1 Al (×2)", 0.19]], "structure_Å": "Al1 0.00 0.00 2.28; C2 1.34 -0.94 3.42; H3 1.14 -2.02 3.31; H4 1.19 -0.70 4.49; C5 2.80 -0.64 3.03; H6 2.91 -0.77 1.92; C7 3.79 -1.63 3.65; H8 3.75 -1.57 4.75; H9 4.82 -1.42 3.33; H10 3.55 -2.67 3.37; C11 3.18 0.80 3.34; H12 2.53 1.52 2.82; H13 3.09 1.00 4.43; H14 4.22 1.02 3.05; C15 -2.90 0.41 2.79; H16 -3.67 -0.31 2.50; C17 -1.80 0.13 3.62; H18 -1.64 -0.80 4.18; C19 -1.06 1.37 3.80; H20 -0.23 1.52 4.48; C21 -1.73 2.37 3.08; H22 -1.43 3.41 3.01; C23 -2.85 1.78 2.42; H24 -3.70 2.34 2.01; Cu(s) -0.03 0.44 -0.01; Al(s) -0.74 -1.97 0.02; Al(s) -2.07 1.87 0.21"}, "run_times": ["a search for a fragment's poses with the learned potential PET-MAD (162 atoms): 2,534 s on 16 vCPUs (Intel Xeon).", "relaxations with a learned potential, and not DFT (162 atoms): 26 s on one shared H100.", "rev-vdW-DF2 relaxation of a slab, 5 runs (138 to 162 atoms): 83 to 1,421 s each on 16 vCPUs (AMD EPYC, Intel Xeon).", "rev-vdW-DF2 single point on a slab, with a search for lower electronic states, 3 runs (138 to 162 atoms): 58 to 1,213 s each on 16 vCPUs (AMD EPYC, Intel Xeon).", "r²SCAN+rVV10 single point on a slab, with a search for lower electronic states, 2 runs (138 to 162 atoms): 311 to 718 s each on 16 vCPUs (AMD EPYC, Intel Xeon).", "optB88-vdW single point on a slab, with a search for lower electronic states, 2 runs (138 to 162 atoms): 107 to 238 s each on 16 vCPUs (AMD EPYC, Intel Xeon).", "RPBE single point on a slab, with a search for lower electronic states, 2 runs (138 to 162 atoms): 99 to 166 s each on 16 vCPUs (AMD EPYC, Intel Xeon).", "rev-vdW-DF2 force constants of an adsorbate by finite differences in the DFT code, 4 runs (162 atoms): 1,103 to 1,273 s each on 16 vCPUs (AMD EPYC)."]}